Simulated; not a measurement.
{"formula": "La6Sb5Se", "space_group": "C2/m", "property": "plasma frequency and Fermi velocity", "method": {"name": "r²SCAN+rVV10", "program": "The DFT code and BoltzTraP2 26.3.1", "known_error": "In our tests on 28 metals, its plasma frequencies missed the measured ones by 13% in the median and were mostly too high, most of all in the magnets Fe and FeSn, at 1.7 and 2.6 times the measured."}, "notes": ["BoltzTraP2 interpolated the bands from 424 irreducible k-points. The sums over the Fermi surface are at 300 K, without spin–orbit coupling. The plasma frequency is Drude's, unscreened. All electrons are taken to have one mean free path λ, which isn't calculated. Correlations that make electrons heavier are left out."], "structure": {"cell": {"a": 7.915, "b": 13.693, "c": 7.913, "beta": 109.44}, "sites": [["La", "4i", 0.2538, 0, 0.7492], ["La", "8j", 0.247, 0.3355, 0.7475], ["Sb", "2a", 0, 0, 0], ["Sb", "4g", 0, 0.3316, 0], ["Sb", "4h", 0, 0.1665, 0.5], ["Se", "2d", 0, 0.5, 0.5]], "relaxed_in": "r²SCAN+rVV10", "starting_structure": "a calculated one from the Alexandria database"}, "values": {"plasma_frequency_eV": 2.59, "rms_fermi_velocity_1e5_m_per_s": 6.09, "resistivity_times_mean_free_path_1e-16_ohm_m2": 45.3, "lowest_plasma_frequency_eV": 2.53, "highest_plasma_frequency_eV": 2.69, "resistivity_times_mean_free_path_along_best_axis_1e-16_ohm_m2": 41.9, "resistivity_times_mean_free_path_along_worst_axis_1e-16_ohm_m2": 47.3}, "ground_state": {"method": "r²SCAN+rVV10", "program": "dft", "energy_above_hull_meV_per_atom": 0, "magnetic_order": "none"}, "notes_on_the_results": {"notes": ["The plasma frequency is 2.69 eV at 11° from the normal to the bc plane, 2.55 at 11° from c and 2.53 along b, with a root mean square of 2.59. On their own k-mesh, these sums have 0.23 states per eV and atom at the Fermi level.", "The resistivity times λ is 41.9 × 10⁻¹⁶ Ω m² at 8° from the normal to the bc plane, 47.2 at 8° from c and 47.3 along b, with a harmonic mean of 45.3."]}, "run_times": {"this_property": ["r²SCAN+rVV10 single point with band energies, 5 runs (12 atoms, 5×5×5 k-mesh): from 21 s (bands at 64 k-points) to 45 s (bands at 424 k-points) on 16 vCPUs (AMD EPYC), summing to 2.7 min.", "BoltzTraP2, band interpolation and Boltzmann transport, 3 runs (12 atoms, 3 bands): from 3 s (64 irreducible k-points) to 4 s (424 irreducible k-points) on 4 vCPUs (AMD EPYC), summing to 10 s.", "Together these used 44 vCPU-minutes."]}}